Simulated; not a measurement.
{"formula": "CaCuScSeS2", "space_group": "Cmcm", "property": "refractive index and optical absorption", "method": {"name": "r²SCAN by independent particles, moved to HSE06's gap, without excitons, local fields, phonons or spin–orbit coupling", "program": "dft", "known_error": "In our tests on 54 crystals with direct gaps over 1.2 eV, it missed the refractive index measured below the gap by 3% on average, while Abbe numbers were about a quarter too high, and absorption near the edge was often only half the measured."}, "notes": ["The onsets share the error of HSE06's gap. In our tests on 80 compounds of Cu or Ag, HSE06 missed the measured gap by 0.35 eV on average, and was usually too narrow.", "Coordinates of k are in the reciprocal axes of the conventional cell.", "The remaining notes are on the crystal's structure and ground state.", "r²SCAN puts Cu's and Ag's filled d levels too high, so such a compound's gap is typically 0.6 to 1.1 eV too narrow, and can close."], "caution": "Some of these results are doubtful; see the notes after them.", "values": {"refractive_index_at_long_wavelengths": 2.64, "electronic_permittivity": 6.96, "refractive_index_at_589_nm": 2.9, "refractive_index_at_589_nm_by_polarisation": {"along a": 2.89, "along b": 2.79, "along c": 3.01}, "birefringence_at_long_wavelengths": 0.154, "birefringence_at_589_nm": 0.221, "abbe_number": null, "onset_of_direct_absorption_at_1_per_μm_eV": 1.91, "onset_above_band_gap_eV": 0.22, "onset_of_direct_absorption_at_10_per_μm_eV": 2.99, "direct_absorption_at_589_nm_per_μm": 0.96, "efficiency_of_an_ideal_solar_cell_0.5_μm_thick_by_direct_absorption_percent": 17.6}, "structure": {"cell": {"a": 3.777, "b": 12.76, "c": 10.043}, "sites": [["Ca", "4c", 0, 0.2313, 0.25], ["Cu", "4c", 0, 0.5256, 0.25], ["Sc", "4a", 0, 0, 0], ["Se", "4c", 0, 0.9073, 0.25], ["S", "8f", 0, 0.3691, 0.5677]], "relaxed_in": "r²SCAN", "starting_structure": "a calculated one from the Open Quantum Materials Database"}, "ground_state": {"method": "r²SCAN", "program": "dft", "energy_above_hull_meV_per_atom": 33, "magnetic_order": "none"}, "notes_on_the_results": {"notes": ["Every transition is moved up by 0.69 eV, which makes the least direct gap 1.78 eV, as in HSE06. The band gap in HSE06 is 1.69 eV, and without phonons nothing is absorbed between the two.", "The transition across r²SCAN's least direct gap, at the zone-boundary point k = (0, 1, 0), is weak: its Kane energy 2|p|²/m is 0.02 eV, as a mean over polarisations (0.05 along a, 0.00 along b and 0.00 along c). The first transition at that point whose mean Kane energy is 1 eV or more lies 1.35 eV higher.", "Some polarisation reaches 1 per μm at 1.85 eV, and at 2.85 eV all of them do, a spread of 1.00 eV. By axis, it is first reached at 1.85 eV along a, 2.35 eV along b and 2.85 eV along c.", "Up to 9 eV, the mean ε₂, smoothed, has peaks of 9.9 at 3.6 eV and 8.1 at 5.6 eV.", "Light of 589 nm lies above the direct gap, so the index there is the real part of a complex one, which we haven't tested and which can change fast with the wavelength. The mean index rises by 0.2158 from 656 to 486 nm, for an Abbe number of 8.8, which doesn't count, since the crystal absorbs at or near those wavelengths.", "Sunlight (AM1.5G) offers 22.7 mA/cm² above the band gap of 1.69 eV, of which a film 500 nm thick on a mirror, with no reflection at its front, absorbs 13.9 by direct transitions. With only the radiative loss of a perfect absorber with that gap, a film's efficiency would be 17.6%."]}, "run_times": {"this_property": ["HSE06 single point with band energies (12 atoms, 96 k-points, bands at 3 k-points): 46 s on 16 vCPUs (AMD EPYC).", "r²SCAN single point with independent-particle optics, 2 runs (12 atoms, 80 k-points): 20 s (1 k-point for the optics, 38 empty bands) and 6.1 min (67 empty bands) on 4 vCPUs (AMD EPYC).", "Together these used 38 vCPU-minutes."]}}